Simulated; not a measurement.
{"formula": "LaTaO4", "space_group": "Cmc2_1", "property": "point defect", "of": {"defect": "interstitial H"}, "method": {"name": "r²SCAN supercell at one k-point, searched from several starting structures in PBEsol, corrected for its size, and set against HSE06's band edges, with the energies of the states that are stable or nearly so from a larger supercell of 120 atoms", "program": "VASP 6.6.1, with our DFT code for the band edges and the permittivity, and pydefect 0.10.1 for the correction", "known_error": "Hydrogen's levels were 0.07 eV from measured ones on average in eight semiconductors, though in wide gaps it came out deep where a shallow state is also seen; formation energies were 0.5 eV off for Schottky and Frenkel pairs, nearly all in halides, and a like calculation of neutral oxygen vacancies was 0.8 eV off; those tests had no larger supercell."}, "notes": ["Charges from +1 to −1 were calculated, in a supercell of 60 atoms whose images lie 9.5 Å apart. There, at one mean-value k-point, away from Γ, VASP relaxed 23 defect structures with PBEsol, and then, with r²SCAN, the best at each charge that the defect held. A relaxation stops, often at its first step in the second functional, once it is predicted to gain under 4 meV more in the first or 8 meV in the second, and that gain is counted. One that runs out of steps may have up to 50 meV left. The size correction (after Kumagai and Oba) uses a static permittivity of 27 to 67 by axis.", "Only its likeliest places were calculated, so a lower one may have been missed. Only the nearest neighbours are listed, so longer bonds may be left out. In such a compound of Ta, HSE06's gap may be too wide as well as too narrow, and the levels' depths err with it. The edges' error also passes into the formation energies of charged states, and of those with a shallow or localised carrier.", "The remaining notes are on the crystal's structure and ground state.", "In a wide-gap oxide of Ti, V, Nb, Ta, Mo or W, the gap in r²SCAN is typically 0 to 15% below the measured edge of absorption, by our tests."], "caution": "Some of these results are doubtful; see the notes after them.", "structure": {"cell": {"a": 3.952, "b": 14.707, "c": 5.649}, "sites": [["La", "4a", 0, 0.1712, 0], ["Ta", "4a", 0, 0.4148, 0.0473], ["O", "4a", 0, 0.0865, 0.5801], ["O", "4a", 0, 0.301, 0.2536], ["O", "4a", 0, 0.3367, 0.7804], ["O", "4a", 0, 0.4692, 0.3901]], "relaxed_in": "r²SCAN", "starting_structure": "a measured one from the Crystallography Open Database"}, "values": {"host_band_gap_eV": 4.91, "stable_charges": [1, -1], "transition_levels": [{"charges": "+1/-1", "above_valence_band_eV": 3.79, "below_conduction_band_eV": 1.12}], "formation_energy_with_fermi_level_at_valence_band_top_eV": {"+1": -2.08, "-1": 5.5}, "formation_energy_with_fermi_level_in_mid_gap_eV": 0.38, "growth_for_these_energies": {"favours_the_defect": "most", "chemical_potentials_from_elements_at_0_K_eV": {"H": -0.71}, "in_equilibrium_with": ["H₂ gas at 1000 K and 1 bar"]}}, "ground_state": {"method": "r²SCAN", "program": "our DFT code", "energy_above_hull_meV_per_atom": 0, "magnetic_order": "none"}, "notes_on_the_results": {"notes": ["The perfect crystal gains by a distortion that a defect or a carrier set off in another calculation, so it is probably unstable at 0 K, and these numbers are for the undistorted form.", "Aligned by the mean electrostatic potential, HSE06's valence-band top lies 0.69 eV below r²SCAN's, and its conduction-band bottom 0.35 eV above r²SCAN's, whose gap is 3.87 eV with the supercell's settings. These values leave out spin–orbit coupling, which narrows the ground state's gap by 0.05 eV. Unless it is said below, a deep level stays put while those edges move, so its depth changes by that edge's shift.", "With r²SCAN, VASP also relaxed the states that are stable or nearly so in a larger supercell, of 120 atoms whose images lie 12.3 Å apart, and corrected them likewise. That changed their energies by 0.00 eV at +1, −0.01 eV at 0 and −0.04 eV at −1. The results include those changes, while the structures and any other state's energy are the first cell's. Counting from the valence-band top, the first cell alone gave (+1/−1) at 3.81 eV.", "The level (+1/−1) takes more than one electron at once (negative U), and there the charge 0 lies 1.11 eV higher by a hydrogen-like estimate.", "At a charge of +1, it has 1 O at 1.03 Å. At a charge of −1, it has 1 Ta at 1.83 Å, 1 O at 2.19 Å and 1 La at 2.31 Å.", "H₂ is taken as no richer than at 1000 K and 1 bar, and all else is at 0 K. Steam and hydrogen's other gaseous compounds are counted only as solids at 0 K, so in a crystal that hydrogen reduces easily the true formation energy is higher. With the Fermi level less than 2.08 eV above the valence-band top its energy is below zero, so it would form until it had pushed the Fermi level back.", "Another form of this crystal is 5 meV per atom lower, so this one may be unstable to a distortion that this supercell can't hold."]}, "run_times": {"this_property": ["Our DFT code, HSE06 single point with band energies (12 atoms, 36 k-points, bands at 6 k-points): 65 s on 16 vCPUs (AMD EPYC).", "Our DFT code, r²SCAN single point with band energies (12 atoms, 135 k-points, bands at 4 k-points): 10 s on 4 vCPUs (AMD EPYC).", "Our DFT code, r²SCAN DFPT Γ-point phonons, permittivity and Born charges with their ground state (12 atoms, 48 k-points, further k-points of its own for the field's response): 23 s on 16 vCPUs (AMD EPYC).", "pydefect, finite-size charge corrections, 29 runs: 2 to 3 s each on 4 vCPUs (AMD EPYC), summing to 80 s.", "Its runs, timed or not, include those on the perfect crystal, and any on an element, but not those behind its hull of competing phases."]}}